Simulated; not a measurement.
{"formula": "Ca3Cu2Zn2As4", "space_group": "P-3m1", "property": "point defect", "of": {"defect": "Al on Zn's site"}, "method": {"name": "DD-RSH-CAM supercell at one k-point, with the atoms held where r²SCAN left them after a search in PBEsol, and corrected for its size", "program": "VASP 6.6.1, with our DFT code for the band gap and the permittivities, our DFT code for the step to the valence-band top, and pydefect 0.10.1 for the correction", "known_error": "Seventeen donors' levels were 0.19 eV from measured ones on average, but the six deeper than 0.1 eV were 0.4 off and the worst 1.7. Any check of this hybrid's levels against measurement, here or in the notes, used r²SCAN's step from the supercell's highest filled level to the valence-band top. None was repeated with the hybrid's own step, which is used here. That step is calculated in our DFT code, and is taken to be the same in VASP."}, "notes": ["Only the nearest neighbours are listed, so longer bonds may be left out."], "caution": "Some of these results are doubtful; see the notes after them.", "values": {"host_band_gap_eV": 0.77, "stable_charges": [1, 0], "further_charges_may_be_stable": true, "transition_levels": [{"charges": "+1/0", "above_valence_band_eV": null, "below_conduction_band_eV": null}]}, "structure": {"cell": {"a": 4.155, "c": 14.911}, "sites": [["Ca", "1a", 0, 0, 0], ["Ca", "2c", 0, 0, 0.2661], ["Cu", "2d", "1/3", "2/3", 0.1347], ["Zn", "2d", "1/3", "2/3", 0.5616], ["As", "2d", "1/3", "2/3", 0.3876], ["As", "2d", "1/3", "2/3", 0.8669]], "relaxed_in": "r²SCAN", "starting_structure": "a calculated one from the Open Quantum Materials Database"}, "ground_state": {"method": "r²SCAN", "program": "our DFT code", "energy_above_hull_meV_per_atom": 0, "magnetic_order": "none"}, "notes_on_the_results": {"notes": ["Those differ slightly, which adds to the error of any difference between the runs, and can by itself fail a check.", "Charges from +1 to −1 were calculated, in a supercell of 77 atoms whose images lie 11.0 Å apart. There, at one mean-value k-point, away from Γ, VASP relaxed ten defect structures with PBEsol, and then, with r²SCAN, the best at each charge that the defect held. A relaxation stops, often at its first step in the second functional, once it is predicted to gain under 4 meV more in the first or 8 meV in the second, and that gain is counted. One that runs out of steps may have up to 50 meV left. The size correction (after Kumagai and Oba) uses a static permittivity of 17 to 21 by axis, from our DFT code's perturbation theory with r²SCAN. That functional gives this crystal a direct gap of only 0.21 eV, so the permittivity is a rough one, from a coarse k-mesh that avoids the points of high symmetry.", "VASP then ran DD-RSH-CAM on two of the defect's structures and on the perfect cell, with the atoms held. Those are the states that were stable in r²SCAN or might become so, and the hybrid hasn't tested any other charge. The valence-band top is the perfect cell's highest level, moved by DD-RSH-CAM's own step from its k-point to the true top, and the gap of 0.8 eV is DD-RSH-CAM's by our DFT code. The step from the perfect cell's highest filled level to the valence-band top is 0.54 eV, by two DD-RSH-CAM runs in our DFT code on r²SCAN's structures: the perfect supercell at its one k-point, and the crystal's own cell on a k-mesh. Having only one k-point shifts that level, usually downwards through the exact exchange, and counting the step from it cancels that error. DD-RSH-CAM's share of exact exchange falls from 100% at short range to 8% at long range, which is the inverse of the crystal's electronic permittivity, and is half way between at 0.4 Å. In our tests DD-RSH-CAM gives Cu₂O its measured gap, but makes those of CuCl, CuBr and CuI 0.5 to 0.8 eV too wide.", "A carrier is widely spread in the hybrid. In so small a cell its exchange with itself and the size correction then make its level too deep, so that isn't settled.", "As the Fermi level rises through the gap, the defect's charge goes from +1 to 0. (+1/0) isn't settled, and came out 0.67 eV above the valence-band top and 0.10 eV below the conduction-band bottom. No negative state was found to be stable in the gap.", "Counting from the valence-band top, the study from r²SCAN's energies, in HSE06's gap of 0.7 eV, has (+1/0) shallow, under 0.01 eV from the conduction-band bottom by a hydrogen-like model.", "At a charge of +1, it has 4 As at 2.50 Å and 3 Zn at 3.06 Å, where Zn had 4 As at 2.52 to 2.59 Å and 3 Zn at 3.02 Å. At a charge of 0, with one unpaired electron, it has 4 As at 2.50 Å and 3 Zn at 3.06 to 3.08 Å, where Zn had 4 As at 2.52 to 2.59 Å and 3 Zn at 3.02 Å.", "At a charge of 0 a carrier has a wide orbital, which in so small a cell gains up to 0.14 eV too much by exchange with itself, so it may be bound that much less.", "At a charge of −1 the extra electrons spread widely from each of the search's usual starting structures that settled in PBEsol, whose conduction band lies too low. A DX centre isn't ruled out.", "The remaining notes are on the crystal's structure and ground state.", "In r²SCAN, a gap as narrow as this crystal's is often half the real one, or less."]}, "run_times": {"this_property": ["Our DFT code, r²SCAN DFPT permittivity and Born charges with their ground state (11 atoms, 225 k-points, further k-points of its own for the field's response): 1.8 min on 16 vCPUs (AMD EPYC).", "Our DFT code, RPA@r²SCAN dielectric matrix at one q-point with its ground state (11 atoms, 4 k-points, 930 empty bands, 150 eV screening cutoff): 20 s on 16 vCPUs (AMD EPYC).", "Our DFT code, DD-RSH-CAM single point (11 atoms, 98 k-points): 65 s on 16 vCPUs (AMD EPYC).", "Our DFT code, DD-RSH-CAM's screened stand-in single point with band energies, 3 runs (11 atoms, 98 k-points): from 63 s to 2.1 min (both of those: bands at 1 k-point) on 16 vCPUs, summing to 4.5 min.", "Our DFT code, r²SCAN single point (11 atoms, 72 k-points): 8 s on 4 vCPUs (AMD EPYC).", "Our DFT code, HSE06 single point with band energies, 3 runs (11 atoms, 98 k-points): from 69 s (bands at 1 k-point) to 2.2 min (bands at 4 k-points) on 16 vCPUs (AMD EPYC), summing to 4.7 min.", "Our DFT code, r²SCAN single point with band energies (11 atoms, 98 k-points, bands at 4 k-points): 7 s on 4 vCPUs (AMD EPYC).", "Our DFT code, r²SCAN DFPT permittivity and Born charges with their ground state (11 atoms, 54 k-points): 3.0 min on 16 vCPUs (AMD EPYC).", "Our DFT code, r²SCAN DFPT Γ-point phonons with their ground state (11 atoms, 54 k-points): 8.1 min on 16 vCPUs (AMD EPYC).", "pydefect, finite-size charge corrections, 10 runs: 2 to 3 s each on 4 vCPUs (AMD EPYC), summing to 22 s.", "Our DFT code, DD-RSH-CAM single point of the perfect supercell for the step to the valence-band top (77 atoms, 1 k-point): 65 s on 16 vCPUs (Intel Xeon).", "Our DFT code, DD-RSH-CAM single point with band edges for the step to the valence-band top (11 atoms, 98 k-points): 43 s on 16 vCPUs (Intel Xeon).", "Its runs, timed or not, include those on the perfect crystal, and the semilocal search for the defect's structures."]}}